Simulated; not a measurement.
{"formula": "ScAl3", "space_group": "Pm-3m", "property": "surface energy and work function", "of": {"face": "(1 0 0)", "terminations": ["ScAl, with 2 Al at 2.04 Å beneath it as cut", "2 Al, with ScAl at 2.04 Å beneath it as cut"]}, "method": {"name": "r²SCAN on a slab", "program": "dft", "known_error": "In our r²SCAN tests, work functions were 0.2 eV too low on average and up to 0.7 (37 faces of 16 crystals), and five elements' mean surface energies within 21% of measurement; compounds' are untested."}, "notes": ["The surface stress is rough: in our test on one face of a metal, it went from 0.8 to 1.9 N/m with the mesh and the thickness.", "The cut breaks 24.0 Al–Al (2.89 Å) and 24.0 Sc–Al (2.89 Å) bonds per nm², for the two new faces together.", "The slab's two sides differ, so its energy and stress are their means, and any pair of numbers is in the order of the terminations.", "The slab is bare and stoichiometric. A learned potential (PET-OMat) chose its cut and starting positions, from which r²SCAN relaxed it, with its middle held. A reconstruction may have been missed, and no other thickness was tried."], "caution": "The crystal's structure or ground state is in some doubt; see the notes after the results.", "structure": {"cell": {"a": 4.086}, "sites": [["Sc", "1a", 0, 0, 0], ["Al", "3c", 0, 0.5, 0.5]], "relaxed_in": "r²SCAN", "starting_structure": "a calculated one from the Materials Project", "slab": {"atoms": 16, "thickness_A": 16.3, "surface_cell": {"a": 4.09, "b": 4.09, "gamma": 90.0}}}, "values": {"mean_surface_energy_J_per_m2": 1.44, "work_function_eV": [3.7, 4.41], "mean_tensile_surface_stress_averaged_over_directions_N_per_m": 1.8, "outer_atoms_move_out_from_slab_middle_A": [{"Sc": 0.04, "Al": -0.08}, {"Al": 0.04}]}, "ground_state": {"method": "r²SCAN", "program": "dft", "energy_above_hull_meV_per_atom": 0, "magnetic_order": "none"}, "notes_on_the_results": {"notes": ["The remaining notes are on the crystal's structure and ground state.", "Learned potentials relaxed some other structures of this formula and put them higher, and DFT didn't calculate them, so one may still be lower."]}, "run_times": {"this_property": ["The learned potential PET-OMat, first guess at the structure, which DFT may not use (4 atoms): 15 s on 4 vCPUs (AMD EPYC).", "The learned potential PET-OMat, screening and relaxations of candidate slabs, 3 runs (at most 112 atoms): from 21 s (1 face) to 61 s (8 faces) on 16 vCPUs, summing to 1.7 min.", "r²SCAN relaxation in a fixed cell, 4 runs (cell with vacuum): from 8 s (28 atoms, 49 k-points, 4 steps) to 25 s (40 atoms, 35 k-points, 6 steps) on 16 vCPUs (AMD EPYC), summing to 54 s.", "r²SCAN single point, 3 runs (cell with vacuum): from 10 s (28 atoms, 100 k-points) to 27 s (40 atoms, 70 k-points) on 16 vCPUs (AMD EPYC), summing to 51 s.", "r²SCAN single point, 5 runs: from 11 s (4 atoms, 3,136 k-points) to 34 s (8 atoms, 1,610 k-points) on 4 vCPUs, summing to 1.9 min.", "Together these used 64 vCPU-minutes.", "These runs were for 4 cuts of its faces together."]}}